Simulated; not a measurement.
{"formula": "ZrP2O6F2", "space_group": "P-3m1", "property": "dielectric response", "method": {"name": "r²SCAN perturbation theory for the field, and r²SCAN+rVV10 finite displacements for the vibrations, at 0 K", "program": "dft", "known_error": "In our tests against measurements, in r²SCAN, electronic permittivities under 5, in transition metals' compounds, were typically 10% off (4 crystals), and static ones under 20 were 4% off (85, mostly measured at room temperature)."}, "notes": ["The indices and the reflectance, at normal incidence, hold well below the gap and above the vibrations, and the polarisability is by Clausius and Mossotti's relation. A single permittivity is a mean over directions, and the single index and the reflectance follow from the mean electronic permittivity. The principal indices are listed lowest first, and the birefringence is their spread.", "Tensors have x along a and y in the plane of a and b, and a Born tensor is that of the atom at its site's listed position, with a row for each direction of the field.", "The listed frequencies are harmonic, at Γ and transverse, with each degenerate set given once. Stability away from Γ wasn't calculated.", "The remaining notes are on the crystal's structure and ground state.", "The gap in r²SCAN+rVV10 is typically 20 to 30% too narrow, by our tests."], "caution": "Some of these results are doubtful; see the notes after them.", "structure": {"cell": {"a": 5.464, "c": 5.695}, "sites": [["Zr", "1a", 0, 0, 0], ["P", "2d", "1/3", "2/3", 0.2771], ["O", "6i", 0.1796, 0.8204, 0.2067], ["F", "2d", "1/3", "2/3", 0.549]], "relaxed_in": "r²SCAN+rVV10", "starting_structure": "a calculated one, made by putting other elements into a structure from the Materials Project or the Crystallography Open Database and relaxing it with the learned potential PET-OMat"}, "values": {"static_permittivity": 7.25, "electronic_permittivity": 2.72, "ionic_permittivity": 4.53, "refractive_index": 1.65, "principal_refractive_indices": [1.551, 1.695, 1.695], "birefringence": 0.144, "reflectance_below_the_gap": 0.06, "electronic_polarisability_Å3_per_formula_unit": 12.8, "static_permittivity_tensor": [[8.6, 0, 0], [0, 8.6, 0], [0, 0, 4.55]], "electronic_permittivity_tensor": [[2.87, 0, 0], [0, 2.87, 0], [0, 0, 2.41]], "born_charges_e": [{"site": "Zr", "mean": 5.57, "tensor": [[6.15, 0, 0], [0, 6.15, 0], [0, 0, 4.43]]}, {"site": "P", "mean": 4.19, "tensor": [[4.59, 0, 0], [0, 4.59, 0], [0, 0, 3.4]]}, {"site": "O", "mean": -2.0, "tensor": [[-2.91, 1.02, -0.95], [1.02, -1.73, 0.55], [-0.71, 0.41, -1.34]]}, {"site": "F", "mean": -0.99, "tensor": [[-0.69, 0, 0], [0, -0.69, 0], [0, 0, -1.59]]}], "infrared_active_frequencies_cm-1": [168, 245, 309, 369, 474, 585, 896, 1083, 1099], "permittivity_that_each_adds": [0.04, 2.85, 0.39, 0.25, 0.16, 0.0, 0.08, 0.09, 0.68], "other_optical_frequencies_cm-1": [12, 69, 171, 201, 247, 399, 514, 579, 895, 1103, 1153], "highest_polar_longitudinal_frequency_cm-1": 1291}, "ground_state": {"method": "r²SCAN+rVV10", "program": "dft", "energy_above_hull_meV_per_atom": 0, "magnetic_order": "none"}, "notes_on_the_results": {"notes": ["Of the 4.53 that the ions add to the mean permittivity, 2.85 comes from the vibration at 245 cm⁻¹ (kinetic energy 60% Zr, 24% O and 16% F), 0.68 from that at 1099 cm⁻¹ (59% O and 41% P) and 0.39 from that at 309 cm⁻¹ (67% Zr, 16% O and 10% F). The polar vibrations' mean frequency, weighted by what each adds and taken over inverse squares, is 286 cm⁻¹.", "The lowest optical vibration's kinetic energy is 78% O and 14% F, and the highest one's 89% O and 10% P.", "The lowest frequency is too near zero to tell whether the crystal would distort, since for such a vibration a real one under 20 cm⁻¹ can't be told from an imaginary one.", "The structure's symmetry forbids piezoelectricity.", "The remaining notes are on the crystal's structure and ground state.", "The crystal's relaxation moved far from the starting structure."]}, "run_times": {"this_property": ["r²SCAN+rVV10 finite-difference Γ-point phonons with their ground state (11 atoms, 72 k-points): 23 s on 16 vCPUs (AMD EPYC).", "r²SCAN DFPT permittivity and Born charges with their ground state (11 atoms, 72 k-points, further k-points of its own for the field's response): 13 s on 16 vCPUs (AMD EPYC).", "Together these used 9.6 vCPU-minutes."]}}